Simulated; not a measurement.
{"formula": "Sr4Rh3O10", "space_group": "I4/mmm", "property": "band gap", "method": {"name": "HSE06, without phonons or spin–orbit coupling", "program": "dft", "known_error": "In our tests HSE06 left no gap in two magnets that are measured to have one of about 1 eV or more."}, "notes": ["The calculation keeps the crystal's symmetry, so it could miss a gap that needs orbitals or charges to order, or atoms to pair.", "Spin–orbit coupling, which is left out, can open a gap in a partly filled 4d or 5d shell.", "An atomic sphere holds only a third to three quarters of a 4d or 5d ion's spin.", "The remaining notes are on the crystal's structure and ground state.", "Without a U, r²SCAN can turn an insulating oxide or halide with moments into a metal.", "r²SCAN can give a metal moments that are too large, or that the real one lacks, and can choose the wrong order."], "caution": "Some of these results are doubtful; see the notes after them.", "structure": {"cell": {"a": 3.908, "c": 28.491}, "sites": [["Sr", "4e", 0, 0, 0.2976], ["Sr", "4e", 0, 0, 0.4306], ["Rh", "2a", 0, 0, 0], ["Rh", "4e", 0, 0, 0.1421], ["O", "4c", 0, 0.5, 0], ["O", "4e", 0, 0, 0.0697], ["O", "4e", 0, 0, 0.212], ["O", "8g", 0, 0.5, 0.1393]], "relaxed_in": "r²SCAN", "starting_structure": "a calculated one from the Alexandria database"}, "values": {"band_gap_eV": 0.0, "sizes_of_the_largest_moments_within_atomic_spheres_μB": {"Rh": 0.68, "O": 0.18}}, "ground_state": {"method": "r²SCAN", "program": "dft", "energy_above_hull_meV_per_atom": 51, "band_gap_eV": 0.0, "magnetic_order": "ferromagnetic", "kind_of_order_is_decided_in_this_method": false}, "notes_on_the_results": {"notes": ["It isn't counted as a half-metal in HSE06: the majority spin has a gap of 0.08 eV, but the Fermi level lies at or beyond its upper edge.", "HSE06's run for the gap ends with other moments than the ground state's: the net moment per formula unit goes from 3.33 to 3.02 μB.", "The remaining notes are on the crystal's structure and ground state.", "The magnetic order is undecided, since the lowest states are too close to rank with confidence.", "The ground state leaves out spin–orbit coupling, which is strong on Rh, and can change or remove the moments, and with them the order and any gap."]}, "run_times": {"this_property": ["HSE06 single point with band energies, 2 runs (17 atoms, 81 k-points, bands at 8 k-points, spin-polarised): 67 to 77 s each on 16 vCPUs (Intel Xeon).", "PBEsol+U single point, 7 runs (17 atoms, 25 k-points, spin-polarised): 17 to 43 s each on 4 vCPUs (Intel Xeon), summing to 3.3 min.", "PBEsol+U search for the lowest filling of the orbitals (17 atoms, 25 k-points, spin-polarised, light settings): 10 min on 4 vCPUs (Intel Xeon).", "Together these used 93 vCPU-minutes."]}}